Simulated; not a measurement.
{"formula": "CsIn4I5", "space_group": "C2/m", "property": "Bader charges", "method": {"name": "r²SCAN+rVV10, with Bader's analysis of the density", "program": "our DFT code", "known_error": "In our tests on over 100 crystals, our DFT code's and VASP's mean charges of an element differed by 0.01 e in the median, and by about 0.3 e at most, in perchlorates, where our DFT code's match a calculation with all the electrons."}, "notes": ["Sites are numbered by element in the order of the structure's list, and are given only where an element's atoms differ by 0.05 e or more.", "A Bader charge is not an oxidation state: in a salt it's usually smaller, and in an alloy it also counts how the atoms share the space.", "Our own script averages the atoms' charges, and gives any maximum of the density on a bond between two like atoms of a non-metal or metalloid to those atoms.", "The values leave out spin–orbit coupling.", "The remaining notes are on the crystal's structure and ground state.", "The gap of a halide in r²SCAN+rVV10 is typically 25 to 35% too narrow, by our tests."], "structure": {"cell": {"a": 16.394, "b": 4.977, "c": 12.319, "beta": 119.65}, "sites": [["Cs", "2a", 0, 0, 0], ["In", "4i", 0.2032, 0, 0.7888], ["In", "4i", 0.4054, 0, 0.601], ["I", "2c", 0, 0, 0.5], ["I", "4i", 0.2057, 0, 0.3228], ["I", "4i", 0.3843, 0, 0.1091]], "relaxed_in": "r²SCAN+rVV10", "starting_structure": "a calculated one from the Alexandria database"}, "values": {"mean_charges_e": {"Cs": 0.8, "In": 0.63, "I": -0.66}, "charges_of_unlike_sites_e": {"I1": -0.63, "I2": -0.66, "I3": -0.68}, "mean_basin_volumes_Å3": {"Cs": 40.6, "In": 33.2, "I": 52.3}}, "ground_state": {"method": "r²SCAN+rVV10", "program": "our DFT code", "energy_above_hull_meV_per_atom": 70, "magnetic_order": "none"}, "run_times": {"this_property": ["Our DFT code, r²SCAN+rVV10 single point with Bader charges (10 atoms, 108 k-points): 13 s on 16 vCPUs (AMD EPYC)."]}}